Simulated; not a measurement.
{"formula": "Ba2Zn2Ga2Cr7Sn2O22", "space_group": "P-3m1", "property": "Bader charges", "method": {"name": "r²SCAN+U (U = 1 eV on Cr), with Bader's analysis of the density", "program": "our DFT code", "known_error": "In our tests on over 100 crystals, our DFT code's and VASP's mean charges of an element differed by 0.01 e in the median, and by about 0.3 e at most, in perchlorates, where our DFT code's match a calculation with all the electrons."}, "notes": ["Sites are numbered by element in the order of the structure's list, and are given only where an element's atoms differ by 0.05 e or more.", "A Bader charge is not an oxidation state: in a salt it's usually smaller, and in an alloy it also counts how the atoms share the space.", "Our own script averages the atoms' charges, and gives any maximum of the density on a bond between two like atoms of a non-metal or metalloid to those atoms.", "Electrons between the atoms, as in an electride, count as an atom's unless the density has a maximum there.", "The values leave out spin–orbit coupling.", "The remaining notes are on the crystal's structure and ground state.", "r²SCAN+U can choose the wrong magnetic order, or give one to a crystal that really has none."], "caution": "The crystal's structure or ground state is in some doubt; see the notes after the results.", "values": {"mean_charges_e": {"Ba": 1.63, "Zn": 1.35, "Ga": 1.9, "Cr": 1.89, "Sn": 2.58, "O": -1.28}, "charges_of_unlike_sites_e": {"O1": -1.29, "O2": -1.24, "O3": -1.25, "O4": -1.35, "O5": -1.25}, "mean_basin_volumes_Å3": {"Ba": 22.8, "Zn": 10.5, "Ga": 8.7, "Cr": 7.4, "Sn": 9.9, "O": 12.3}}, "structure": {"cell": {"a": 5.881, "c": 14.231}, "sites": [["Ba", "2d", "1/3", "2/3", 0.4247], ["Zn", "2d", "1/3", "2/3", 0.9551], ["Ga", "2c", 0, 0, 0.3728], ["Cr", "1a", 0, 0, 0], ["Cr", "6i", 0.1685, 0.8315, 0.1688], ["Sn", "2d", "1/3", "2/3", 0.6826], ["O", "2c", 0, 0, 0.2396], ["O", "2d", "1/3", "2/3", 0.0952], ["O", "6i", 0.1509, 0.8491, 0.9121], ["O", "6i", 0.1733, 0.8267, 0.5931], ["O", "6i", 0.493, 0.507, 0.2409]], "relaxed_in": "r²SCAN+U (U = 1 eV on Cr)", "starting_structure": "a calculated one from the Materials Project"}, "ground_state": {"method": "r²SCAN+U", "program": "our DFT code", "energy_above_hull_meV_per_atom": 0, "magnetic_order": "ferrimagnetic", "kind_of_order_is_decided_in_this_method": false}, "notes_on_the_results": {"notes": ["The remaining notes are on the crystal's structure and ground state.", "The magnetic order is undecided, since the lowest states are too close to rank with confidence.", "The ground state's Fermi level lies less than 0.1 eV below a gap of about 2.3 eV, with 1 hole between them for every 37 atoms. A functional without exact exchange, or a high symmetry, can spread out a carrier that the real crystal traps.", "The crystal comes out as a metal with its U, which suits insulators: a U favours moments, and an order of charges or orbitals that would open a gap can be missed."]}, "run_times": {"this_property": ["Our DFT code, r²SCAN+U single point with Bader charges (37 atoms, 288 k-points, spin-polarised): 95 s on 16 vCPUs (AMD EPYC)."]}}